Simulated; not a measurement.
{"guest": "Mn", "face": "Ir(211)", "about": "Mn in place of Ir, from the face inwards. That bears on whether it gathers at the face of a growing film of Ir, or is buried in it. The face was cut from the crystal with a = 3.86 Å. It has (111) terraces three atoms wide, between (100) steps.", "method": "Plane-wave PAW DFT in VASP 6.6.1, with its usual datasets at 450 eV. rev-vdW-DF2 made the structures, from the proposals of the learned potential PET-MAD. RPBE, BEEF-vdW and r²SCAN+rVV10 are single points on those, with all lengths scaled to each one's own lattice. The face is an ideal one, in a small cell with no other defect, and energies are electronic unless they say otherwise. The slab is Ir56, 10.1 Å thick with its lowest 16 atoms held, in a cell of 0.73 nm² by 23.7 Å. Its k-mesh is 3×3 for structures and 4×4 shifted for energies, which are extrapolated from a Gaussian smearing of 0.2 eV, and have a dipole correction. The guest's runs have spin, starting with a moment on the guest or from another method's orbitals, and rev-vdW-DF2's nonlocal term has its form for spin. Against rev-vdW-DF2's, lengths are +0.7% in RPBE, +0.6% in BEEF-vdW, -0.4% in r²SCAN+rVV10. The guest is counted from a free Mn atom, in the gas, and the atom that it replaces from solid Ir.", "search": "One Ir atom was replaced in each of 4 of its planes. At each site, PET-MAD relaxed 32 starts up to 1.5 Å off the site, and DFT the lowest one or two that stayed within 2.4 Å of it and left the other atoms on theirs. Any structure in which whole planes of the film had slid was set aside, even if lower, since these values are for the unfaulted film. The guest may be lower between the atoms, on top of the face, or where a neighbour has filled the site, none of which is sought here, and nor is any barrier.", "known_errors": ["Our check against measurements, mostly quoted ones, had only lone atoms in pure metals, with no halogen and only two on a lattice site. It added the interstitials' zero-point energies. For the deepest H's energy against the enthalpy of solution in the bulk, in 14 cases (H), rev-vdW-DF2 was off by a mean 0.11 eV (24% of their mean size), and by 21% in the changes between them, which met our mark. The first figure is 42% in RPBE, 52% in BEEF-vdW and 23% in r²SCAN+rVV10. For the face's state against the deepest, beside the enthalpy of segregation, in 15 cases (C, S, Si and H), rev-vdW-DF2 was off by a mean 0.29 eV (23% of their mean size), and by 56% in the changes between them, which missed our mark. The first figure is 25% in RPBE, 25% in BEEF-vdW and 30% in r²SCAN+rVV10. Those on a lattice site were off by 0.70 eV (50%) and 0.75 eV (79%), against measurements that we had marked beforehand as weak.", "In random samples, the differences between a case's states and tops moved by a mean 0.01 eV (1% of their mean size) and at most 0.10 eV, in 174 cases, with two more k-points each way in rev-vdW-DF2. Lone atoms' formation energies then moved by a mean 0.01 eV (1% of their mean size) and at most 0.14 eV, in 171 cases. The Bader charges' grid wasn't tested.", "Our DFT code, a second code with its own datasets, differed on the energies between states and tops by a mean 0.02 eV (1% of their mean size) and at most 0.14 eV, in 122 cases, and in r²SCAN+rVV10 by a mean 0.02 eV (1% of their mean size) and at most 0.15 eV, in 122 cases. It didn't repeat the formation energies.", "On lattice sites, a larger slab moved those differences in rev-vdW-DF2 by a mean 0.11 eV (13% of their mean size) and at most 0.53 eV, in 18 cases, and the formation energies by a mean 0.09 eV (5% of their mean size) and at most 0.59 eV, in 20 cases.", "Between the atoms, a larger slab moved those differences in rev-vdW-DF2 by a mean 0.08 eV (4% of their mean size) and at most 0.37 eV, in 9 cases, and the formation energies by a mean 0.05 eV (4% of their mean size) and at most 0.20 eV, in 9 cases.", "With three times the starts, on the same potential, 1 of 119 states and 1 of 15 tops were new or over 0.05 eV lower."], "sites": [{"site_under_the_outermost_atoms_Å": 0.0, "the_guest_lies": "in the site", "formation_energy_eV": {"rev-vdW-DF2": -4.81, "RPBE": -4.21, "BEEF-vdW": -4.3, "r²SCAN+rVV10": -4.93, "range": "0.72 eV, 16% of their mean size", "signs": "agree"}, "energy_over_that_at_4.6_Å_eV": {"rev-vdW-DF2": -0.37, "RPBE": -0.35, "BEEF-vdW": -0.39, "r²SCAN+rVV10": -0.66, "range": "0.31 eV, 70% of their mean size", "signs": "agree"}, "in_rev-vdW-DF2": {"move_off_the_site_Å": 0.07, "height_over_the_clean_face's_outermost_atoms_Å": 0.04, "nearest_neighbours_Å": {"Ir": [2.63, 2.63, 2.68, 2.71, 2.71, 2.78, 2.78]}, "bader_charge_e": 0.75, "largest_move_of_a_film_atom_Å": 0.05, "change_of_the_cell's_moment_μB": 3.4, "it_and_its_neighbours_Å": "Mn 0.00 0.00 0.04; Ir 0.89 1.02 -2.22; Ir -0.82 -1.08 -2.22; Ir 1.75 -1.43 -1.40; Ir -2.58 0.35 -0.72; Ir -0.86 2.46 -0.72; Ir 1.70 2.20 -0.01; Ir -1.81 -2.11 -0.01"}}, {"site_under_the_outermost_atoms_Å": 0.7, "the_guest_lies": "in the site", "formation_energy_eV": {"rev-vdW-DF2": -4.61, "RPBE": -4.04, "BEEF-vdW": -4.12, "r²SCAN+rVV10": -4.67, "range": "0.63 eV, 14% of their mean size", "signs": "agree"}, "energy_over_that_at_4.6_Å_eV": {"rev-vdW-DF2": -0.16, "RPBE": -0.18, "BEEF-vdW": -0.22, "r²SCAN+rVV10": -0.39, "range": "0.23 eV, 97% of their mean size", "signs": "agree"}, "in_rev-vdW-DF2": {"move_off_the_site_Å": 0.08, "height_over_the_clean_face's_outermost_atoms_Å": -0.64, "nearest_neighbours_Å": {"Ir": [2.59, 2.59, 2.69, 2.69, 2.73, 2.73, 2.74, 2.75, 2.8]}, "bader_charge_e": 0.82, "largest_move_of_a_film_atom_Å": 0.06, "change_of_the_cell's_moment_μB": 3.4, "it_and_its_neighbours_Å": "Mn 0.00 0.00 -0.64; Ir 0.82 -2.38 -0.01; Ir 2.50 -0.32 -0.01; Ir -2.55 0.32 -1.41; Ir -0.83 2.44 -1.40; Ir 0.88 1.03 -3.01; Ir -0.83 -1.07 -3.01; Ir 1.77 2.10 -0.72; Ir -1.70 -2.15 -0.72; Ir 1.77 -1.44 -2.25"}}, {"site_under_the_outermost_atoms_Å": 2.2, "the_guest_lies": "in the site", "formation_energy_eV": {"rev-vdW-DF2": -4.75, "RPBE": -4.17, "BEEF-vdW": -4.23, "r²SCAN+rVV10": -4.69, "range": "0.58 eV, 13% of their mean size", "signs": "agree"}, "energy_over_that_at_4.6_Å_eV": {"rev-vdW-DF2": -0.31, "RPBE": -0.32, "BEEF-vdW": -0.32, "r²SCAN+rVV10": -0.41, "range": "0.10 eV, 29% of their mean size", "signs": "agree"}, "in_rev-vdW-DF2": {"move_off_the_site_Å": 0.02, "height_over_the_clean_face's_outermost_atoms_Å": -2.25, "nearest_neighbours_Å": {"Ir": [2.57, 2.57, 2.67, 2.69, 2.69, 2.69, 2.72, 2.72, 2.73, 2.73, 2.75, 2.75]}, "bader_charge_e": 0.82, "largest_move_of_a_film_atom_Å": 0.07, "change_of_the_cell's_moment_μB": 2.7, "it_and_its_neighbours_Å": "Mn 0.00 0.00 -2.25; Ir -0.90 -0.99 -0.06; Ir 0.79 1.08 -0.06; Ir 1.71 -1.39 -3.76; Ir -1.72 1.41 -0.73; Ir 0.86 1.06 -4.57; Ir -0.86 -1.05 -4.57; Ir -1.71 -2.12 -2.25; Ir 1.73 2.10 -2.25; Ir -2.59 0.36 -3.03; Ir -0.87 2.47 -3.03; Ir 0.86 -2.47 -1.39; Ir 2.59 -0.35 -1.39"}}, {"site_under_the_outermost_atoms_Å": 4.6, "the_guest_lies": "in the site", "formation_energy_eV": {"rev-vdW-DF2": -4.44, "RPBE": -3.86, "BEEF-vdW": -3.91, "r²SCAN+rVV10": -4.28, "range": "0.58 eV, 14% of their mean size", "signs": "agree"}, "in_rev-vdW-DF2": {"move_off_the_site_Å": 0.01, "height_over_the_clean_face's_outermost_atoms_Å": -4.6, "nearest_neighbours_Å": {"Ir": [2.68, 2.68, 2.69, 2.69, 2.69, 2.7, 2.7, 2.7, 2.71, 2.71, 2.72, 2.72]}, "bader_charge_e": 0.77, "largest_move_of_a_film_atom_Å": 0.05, "change_of_the_cell's_moment_μB": 1.4, "it_and_its_neighbours_Å": "Mn 0.00 0.00 -4.60; Ir -0.84 -1.06 -2.29; Ir 0.87 1.03 -2.29; Ir 0.87 1.03 -6.92; Ir -0.84 -1.06 -6.92; Ir 1.72 -1.40 -6.13; Ir -0.85 2.44 -5.37; Ir -2.57 0.34 -5.37; Ir -1.72 1.40 -3.06; Ir 2.57 -0.35 -3.80; Ir 0.85 -2.45 -3.80; Ir 1.72 2.10 -4.60; Ir -1.72 -2.11 -4.60"}}], "doubts": ["Some of these results are doubtful; see the notes after them."], "notes_on_the_results": {"doubts": ["The state at 2.2 Å has a moment in r²SCAN+rVV10 that differs from rev-vdW-DF2's by over 0.8 μB, so that method's structure may differ too."]}, "run_times": ["rev-vdW-DF2 single points on a crystal at several volumes in VASP (1 atoms): 359 s on 16 vCPUs (AMD EPYC).", "RPBE single points on a crystal at several volumes in VASP (1 atoms): 35 s on 16 vCPUs (AMD EPYC).", "BEEF-vdW single points on a crystal at several volumes in VASP (1 atoms): 226 s on 16 vCPUs (Intel Xeon).", "r²SCAN+rVV10 single points on a crystal at several volumes in VASP (1 atoms): 80 s on 16 vCPUs (AMD EPYC).", "a search with the learned potential PET-MAD, 5 runs (56 atoms): 47 to 67 s each on 16 vCPUs (AMD EPYC).", "rev-vdW-DF2 relaxation of a slab in VASP, with the learned potential PET-MAD choosing the steps, 6 runs (56 atoms): 896 to 3,693 s each on 16 vCPUs (AMD EPYC, Intel Xeon).", "rev-vdW-DF2 single point on a slab in VASP, with Bader's charges by critic2, 5 runs (56 atoms): 588 to 2,209 s each on 16 vCPUs (AMD EPYC, Intel Xeon).", "RPBE, BEEF-vdW and r²SCAN+rVV10 single points on a slab in VASP, 5 runs (56 atoms): 2,697 to 8,213 s each on 16 vCPUs (AMD EPYC, Intel Xeon).", "rev-vdW-DF2 test for spin in VASP (56 atoms): 1,859 s on 16 vCPUs (AMD EPYC).", "rev-vdW-DF2 relaxation of a molecule, and its single points in four functionals, in VASP, 2 runs (1 to 2 atoms): 132 to 882 s each on 16 vCPUs (AMD EPYC)."]}